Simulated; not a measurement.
{"formula": "CaPtAs", "space_group": "I4_1md", "property": "vacancy", "of": {"defect": "Pt vacancy", "site": ["Pt", "4a", 0, 0, 0.5276], "charge": 0}, "method": {"name": "r²SCAN supercell, relaxed in a fixed cell", "program": "dft", "known_error": "In 25 pure metals the vacancy's energy was 0.3 eV from the measured one on average and up to 1.1 eV off; no alloy or metallic compound was checked, and of magnetic compounds only two oxides, whose O vacancies were 0.3 and 0.9 eV too high."}, "notes": ["It is in a supercell of 90 atoms that repeats every 9.4 Å.", "In the compound the chemical potential of Pt is at most its element's, and wherever it is lower, the vacancy costs less by as much.", "An element's sites are numbered in the order in which the structure lists them.", "The values leave out spin–orbit coupling."], "structure": {"cell": {"a": 4.193, "c": 43.923}, "sites": [["Ca", "4a", 0, 0, 0], ["Ca", "4a", 0, 0, 0.1663], ["Ca", "4a", 0, 0, 0.3328], ["Pt", "4a", 0, 0, 0.5276], ["Pt", "4a", 0, 0, 0.6936], ["Pt", "4a", 0, 0, 0.8613], ["As", "4a", 0, 0, 0.4721], ["As", "4a", 0, 0, 0.6385], ["As", "4a", 0, 0, 0.8057]], "relaxed_in": "r²SCAN", "starting_structure": "a calculated one from the Materials Project"}, "values": {"formation_energy_with_its_atom_put_in_its_element_eV": 1.22, "the_same_with_no_atom_moved_eV": 1.31, "element_as": "fcc Pt (space group Fm-3m)", "change_of_net_moment_muB": 0.0}, "ground_state": {"method": "r²SCAN", "program": "dft", "energy_above_hull_meV_per_atom": 7, "magnetic_order": "none"}, "notes_on_the_results": {"notes": ["Of the sites that DFT relaxed, the cheapest is Pt1.", "Relaxing moves the nearest atoms: 3 As by 0.07 Å inwards on average.", "A learned potential (PET-OMat) gave DFT its first guesses, and found no other low minimum by pushing the atoms around this vacancy. Also relaxed: Pt2, 0.01 eV higher (its largest move is As's 0.07 Å); Pt3, 0.04 eV higher (its largest move is As's 0.11 Å).", "The remaining notes are on the crystal's structure and ground state.", "The crystal lies 7 meV per atom above another structure of this formula, one from Alexandria in space group I4_1md too but with its atoms arranged differently."]}, "run_times": {"this_property": ["The learned potential PET-OMat, relaxations of a supercell with a vacancy (89 atoms, 3 defect positions): 1.8 min on 16 vCPUs (AMD EPYC).", "r²SCAN relaxation in a fixed cell, 4 runs (9 k-points): from 83 s to 2.4 min (both of those: 89 atoms, 5 steps) on 16 vCPUs, summing to 8.3 min.", "r²SCAN single point, 13 runs: from 48 s (18 atoms, 360 k-points) to 19 min (89 atoms, 72 k-points) on 16 vCPUs, summing to 72 min.", "r²SCAN single point (18 atoms, 45 k-points): 64 s on 4 vCPUs (Intel Xeon).", "Together these used 22 vCPU-hours.", "Its runs, timed or not, include those on the perfect crystal, but not any shared ones behind its element's energy."]}}